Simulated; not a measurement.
{"formula": "Rb2TlF3", "space_group": "C2/m", "property": "spin–orbit splittings at the band edges", "method": {"name": "r²SCAN with spin–orbit coupling", "program": "dft", "known_error": "In our tests on 11 semiconductors with no atom heavier than tellurium, r²SCAN's split-off energies were typically 5% under the measured ones (in Carrier and Wei, arXiv:cond-mat/0403409), while its gaps are usually too narrow, and its spin splittings have had only one test against measurement (Sakano et al., arXiv:1205.3005)."}, "notes": ["The bands, and so the gap, were made self-consistent with spin–orbit coupling, with no atom moved.", "The crystal has an inversion, which with time reversal keeps every level twofold, so no band's spins are split.", "Coordinates of k are in the reciprocal axes of the conventional cell.", "The remaining notes are on the crystal's structure and ground state.", "Without spin–orbit coupling, the gap in r²SCAN of a halide of Tl or Pb is typically about 10% too narrow.", "With spin–orbit coupling a gap in r²SCAN is usually too narrow, so it needn't be nearer the real one than the gap without."], "values": {"r²SCAN_gap_without_the_coupling_eV": 4.4, "r²SCAN_gap_with_the_coupling_eV": 4.21, "valence_top_at": "near k = (0.08, 0, −0.25)", "conduction_bottom_at": "near k = (0.65, 0, −0.02)", "valence_spin_splitting_meV": 0, "valence_spin_splitting_coefficient_α_eV_Å": 0, "conduction_spin_splitting_meV": 0, "conduction_spin_splitting_coefficient_α_eV_Å": 0}, "structure": {"cell": {"a": 6.868, "b": 11.895, "c": 6.88, "beta": 109.43}, "sites": [["Rb", "2a", 0, 0, 0], ["Rb", "2d", 0, 0.5, 0.5], ["Rb", "4g", 0, 0.3325, 0], ["Tl", "4h", 0, 0.1665, 0.5], ["F", "4i", 0.2487, 0, 0.7503], ["F", "8j", 0.2496, 0.1675, 0.251]], "relaxed_in": "r²SCAN", "starting_structure": "a calculated one from the Alexandria database"}, "ground_state": {"method": "r²SCAN", "program": "dft", "energy_above_hull_meV_per_atom": 18, "magnetic_order": "none"}, "notes_on_the_results": {"notes": ["Without the coupling, neither edge is a threefold level that lies clear of the other bands, so no split-off energy is given."]}, "run_times": {"this_property": ["r²SCAN+SOC single point with band energies (12 atoms, 32 k-points, with a search for the band edges over many further k-points): 8 s on 16 vCPUs (AMD EPYC)."]}}